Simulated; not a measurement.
{"formula": "VW2Al", "space_group": "Ama2", "property": "surface energy and work function", "of": {"face": "(1 0 0)", "termination": "half a plane of W, with VWAl at 1.24 Å beneath it as cut"}, "method": {"name": "r²SCAN on a slab", "program": "dft", "known_error": "In our r²SCAN tests, work functions were 0.2 eV too low on average and up to 0.7 (37 faces of 16 crystals), and five elements' mean surface energies within 21% of measurement; compounds' are untested."}, "notes": ["The surface stress is rough: in our test on one face of a metal, it went from 0.8 to 1.9 N/m with the mesh and the thickness.", "The cut leaves half of one plane on each side, and a face that ends in a whole plane can have very different values.", "The cut breaks 16.8 V–W (2.96 to 3.04 Å), 16.8 W–Al (2.72 to 2.78 Å), 16.8 W–W (2.49 to 3.02 Å), 8.4 V–Al (2.76 Å) and 4.2 V–V (3.04 Å) bonds per nm², for the two new faces together.", "The slab is bare and stoichiometric. A learned potential (PET-OMat) chose its cut and starting positions, from which r²SCAN relaxed it. A reconstruction may have been missed, and no other thickness was tried.", "The values leave out spin–orbit coupling."], "values": {"surface_energy_J_per_m2": 3.1, "work_function_eV": 4.1, "tensile_surface_stress_averaged_over_directions_N_per_m": 0.9, "outer_atoms_move_out_from_slab_middle_A": {"W": -0.09}}, "structure": {"cell": {"a": 4.975, "b": 6.877, "c": 6.906}, "sites": [["V", "4b", 0.25, 0.1275, 0], ["W", "4a", 0, 0, 0.3818], ["W", "4b", 0.25, 0.3757, 0.2517], ["Al", "4b", 0.25, 0.2576, 0.6281]], "relaxed_in": "r²SCAN", "starting_structure": "a calculated one from the Open Quantum Materials Database", "slab": {"atoms": 48, "thickness_A": 14.9, "surface_cell": {"a": 6.88, "b": 6.91, "gamma": 90.0}}}, "ground_state": {"method": "r²SCAN", "program": "dft", "energy_above_hull_meV_per_atom": 18, "magnetic_order": "none"}, "notes_on_the_results": {"notes": ["Another cut of this face gives 3.12 J/m², as the mean of its two sides."]}, "run_times": {"this_property": ["The learned potential PET-OMat, first guess at the structure, which DFT may not use (8 atoms): 13 s on 4 vCPUs (AMD EPYC).", "The learned potential PET-OMat, screening and relaxations of candidate slabs, 3 runs (at most 112 atoms): from 53 s (1 face) to 4.0 min (15 faces) on 16 vCPUs (AMD EPYC), summing to 5.8 min.", "r²SCAN relaxation in a fixed cell, 6 runs (cell with vacuum): from 76 s (24 atoms, 64 k-points, 7 steps) to 4.4 min (48 atoms, 36 k-points, 10 steps) on 16 vCPUs (Intel Xeon), summing to 14 min.", "r²SCAN single point, 11 runs: from 25 s (8 atoms, 2,016 k-points) to 3.0 min (48 atoms, 64 k-points, cell with vacuum) on 16 vCPUs (Intel Xeon), summing to 15 min.", "Together these used 9.4 vCPU-hours.", "These runs were for 6 cuts of its faces together."]}}